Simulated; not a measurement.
{"formula": "Na3CeU2Se6", "space_group": "C2/m", "property": "effective masses", "method": {"name": "r²SCAN+rVV10 without spin–orbit coupling or phonons, as the bare bands' conductivity masses, averaged over each edge's carriers at 300 K", "program": "The DFT code and BoltzTraP2 26.3.1", "known_error": "We have no test on magnets or on f bands, whose masses depend strongly on the functional."}, "notes": ["A carrier's mass is the harmonic mean over directions.", "The distance to the next band is the least at one k-point, among the states within 0.1 eV of the edge.", "A density-of-states mass is that of one band with both spins which would hold as many carriers.", "The moments are held in their order, which a real crystal may have lost at 300 K. Another order, even of nearly the same energy, can halve or double a heavy mass.", "In reality an actinide's 5f bands are much changed by spin–orbit coupling and by correlation, which are left out, so the figures for any edge that is made of them are only a rough guide.", "Coordinates of k are in the reciprocal axes of the conventional cell.", "The remaining notes are on the crystal's structure and ground state.", "r²SCAN leaves the 4f electron of trivalent Ce at the Fermi level, which can make an insulator a metal. A partly filled 4f shell has several states in r²SCAN, and a calculation can end in one that is up to 0.1 eV per atom above the lowest.", "A partly filled 5f shell has several states in r²SCAN, and a calculation can end in one that is up to 0.1 eV per atom above the lowest, with another gap and another ranking of the magnetic orders.", "The ground state's moments on uranium are the spins alone, without the orbital moments that spin–orbit coupling brings. The real moments on uranium, and their order, may be quite different, or they may vanish.", "r²SCAN puts the filled 5f levels of uranium too high and the empty ones too low, so the real gap may be much wider than r²SCAN's.", "The ground state's two gaps alone don't show whether spin–orbit coupling has inverted the bands.", "With spin–orbit coupling a gap in r²SCAN+rVV10 is usually too narrow, unless the bands are inverted, so it needn't be nearer the real one than the gap without.", "r²SCAN+rVV10 can choose the wrong magnetic order, or give one to a crystal that really has none."], "caution": "Some of these results are doubtful; see the notes after them.", "structure": {"cell": {"a": 7.368, "b": 12.763, "c": 7.298, "beta": 109.67}, "sites": [["Na", "2a", 0, 0, 0], ["Na", "4g", 0, 0.334, 0], ["Ce", "2d", 0, 0.5, 0.5], ["U", "4h", 0, 0.167, 0.5], ["Se", "4i", 0.2434, 0, 0.7404], ["Se", "8j", 0.2484, 0.3317, 0.7403]], "relaxed_in": "r²SCAN+rVV10", "starting_structure": "a calculated one from the Alexandria database"}, "values": {"electron_mass_mₑ": 0.38, "electron_masses_by_direction_mₑ": {"along a": 0.31, "along b": 0.32, "normal to the ab plane": 0.66}, "electron_density_of_states_mass_mₑ": 0.61, "effective_density_of_conduction_states_at_300_K_per_cm3": 1.2e+19, "conduction_bottom_at": "zone-boundary point k = (0.5, 0.5, −0.5)", "distance_to_the_next_conduction_band_of_its_spin_eV": 0.32, "distance_to_the_conduction_bottom_of_the_other_spin_eV": 0.44, "hole_mass_mₑ": 2.9, "hole_masses_by_direction_mₑ": {"along a": 2.0, "along b": 2.1, "normal to the ab plane": 37}, "hole_density_of_states_mass_mₑ": 7.6, "effective_density_of_valence_states_at_300_K_per_cm3": 5.3e+20, "valence_top_at": "zone-boundary point k = (0.5, 0.5, 0)", "distance_to_the_next_valence_band_of_its_spin_eV": 0.0, "distance_to_the_valence_top_of_the_other_spin_eV": 2.19}, "ground_state": {"method": "r²SCAN+rVV10", "program": "dft", "energy_above_hull_meV_per_atom": 0, "magnetic_order": "ferromagnetic", "kind_of_order_is_decided_in_this_method": false}, "notes_on_the_results": {"notes": ["Spin–orbit coupling, which is left out, takes much of r²SCAN+rVV10's gap, so the real masses may be far from these, and even several times lighter.", "HSE06 puts the valence top at Γ, so the holes' masses may differ from these.", "The gap of these bands, 0.21 eV, is well under HSE06's, 0.85, so their edges may be other states than the real ones, or have other shapes.", "The conduction band may be cerium's 4f, which r²SCAN misplaces.", "A check of the slopes at some points suggests that the interpolation makes the holes about 13% too heavy.", "The remaining notes are on the crystal's structure and ground state.", "The magnetic order is undecided, since an order that lay near or below parallel spins in rougher runs has no final run on this structure."]}, "run_times": {"this_property": ["r²SCAN+rVV10 single point with band energies, 5 runs (12 atoms, 5×5×5 k-mesh, spin-polarised): from 71 s (bands at 265 k-points) to 2.1 min (bands at 320 k-points) on 16 vCPUs (Intel Xeon), summing to 8.7 min.", "BoltzTraP2, band interpolation and Boltzmann transport (12 atoms, 11 bands, 603 irreducible k-points): 10 s on 4 vCPUs (Intel Xeon).", "Together these used 2.3 vCPU-hours."]}}